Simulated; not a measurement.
{"formula": "La2PdSn3", "space_group": "Cm", "property": "relaxed structure and formation energy", "method": {"name": "r²SCAN", "program": "dft", "known_error": "On alloys and other crystals with few anions or none in our tests, it missed measured formation enthalpies by 0.05 eV per atom and volumes by 1.5% on average. Its competing phases and elements may have used any of our builds. Put on one zero, their energies agreed within 0.13 meV per atom in nine of ten, but about one magnetic run in fifty ended in another state."}, "notes": ["A learned potential took the relaxation's first steps, and DFT finished it. No distortion of lower symmetry was looked for, except any that an order of spins or orbitals brings, so the crystal may be unstable against one.", "The values with spin–orbit coupling rest on a further run, with no atom moved. All the others leave it out.", "The hull is built from a list of measured and predicted phases of these elements, in the same method. Most of those were relaxed by a learned potential and then loosely by DFT, which in a few left the potential's cell as it was.", "In our tests the cohesive energies of 22 transition metals missed by 0.4 eV per atom on average, and a compound carries its elements' errors in proportion.", "The states at the Fermi level are averaged over about 0.1 eV.", "A label such as La1 counts that element's sites, in the structure's order.", "The formation energy is relative to double hcp La, fcc Pd (ferromagnetic in r²SCAN, unlike the real metal; the moments lower that metal by about 10 meV per Pd atom) and grey Sn.", "Our list of phases has no other structure of this formula, so none was compared.", "r²SCAN puts grey tin, the reference for Sn, about 0.1 eV per atom too far below white tin, the metal (against the real difference in Mehl et al., arXiv:2010.07168). So a metal's formation energy can be about 0.1 eV too high for each Sn atom, as our fit to measured intermetallics also finds, with a wide scatter. That changes its energy above the hull only where elemental Sn is a competing phase."], "values": {"formation_energy_eV_per_atom": -0.816, "energy_above_hull_meV_per_atom": 64, "cohesive_energy_eV_per_atom": 4.44, "band_gap_eV": 0.0, "states_at_fermi_level_per_eV_per_atom": 0.52, "unenhanced_sommerfeld_coefficient_mJ_per_K2_per_mol_of_atoms": 1.24, "density_g_per_cm3": 7.66, "volume_Å3_per_atom": 26.75, "magnetic_order": "none", "formation_energy_with_spin_orbit_eV_per_atom": -0.817, "band_gap_with_spin_orbit_eV": 0.0, "states_at_fermi_level_with_spin_orbit_per_eV_per_atom": 0.53, "dimensions_of_bonding": 3, "is_polar": true, "nearest_neighbours_Å": {"Pd–Sn": 2.67, "La–Sn": 3.27}, "neighbours": {"La1": "9 Sn at 3.34 to 3.75 Å, 3 Pd (2 at 3.61 and 1 at 3.62 Å) and 1 La at 3.81 Å", "La2": "8 Sn at 3.27 to 3.63 Å, 3 Pd (1 at 3.36 and 2 at 3.47 Å) and 1 La at 3.81 Å [1 more Sn at 4.20 Å]", "Pd": "4 Sn (2 at 2.67, 1 at 2.70 and 1 at 2.79 Å) and 6 La at 3.36 to 3.62 Å", "Sn1": "1 Pd at 2.79 Å, 3 Sn (2 at 3.03 and 1 at 3.31 Å) and 6 La at 3.38 to 3.75 Å", "Sn2": "1 Pd at 2.70 Å, 3 Sn (2 at 3.03 and 1 at 3.18 Å) and 5 La (2 at 3.27, 2 at 3.36 and 1 at 3.53 Å) [1 more La at 4.20 Å]", "Sn3": "2 Pd at 2.67 Å (125° apart), 2 Sn at 3.18 and 3.31 Å and 6 La at 3.34 to 3.63 Å"}, "lowest_mixture_of_other_formulas": [{"formula": "La4Pd2Sn5", "space_group": "C2/m", "share_of_atoms": 0.458, "formation_energy_eV_per_atom": -0.923, "structure_is_by_analogy": true}, {"formula": "LaPdSn2", "space_group": "Cmcm", "share_of_atoms": 0.333, "formation_energy_eV_per_atom": -0.85, "structure_is_from": "the Materials Project"}, {"formula": "La2Sn3", "space_group": "P-1", "share_of_atoms": 0.208, "formation_energy_eV_per_atom": -0.837, "structure_is_from": "the Materials Project"}], "energy_above_that_mixture_meV_per_atom": 64}, "structure": {"cell": {"a": 11.638, "b": 4.746, "c": 7.654, "beta": 130.59}, "sites": [["La", "2a", 0, 0, 0], ["La", "2a", 0.1163, 0, 0.6359], ["Pd", "2a", 0.3832, 0, 0.2128], ["Sn", "2a", 0.3878, 0, 0.5815], ["Sn", "2a", 0.6772, 0, 0.4099], ["Sn", "2a", 0.7437, 0, 0.0669]], "relaxed_in": "r²SCAN", "before_relaxation": {"source": "a calculated one from the Alexandria database", "space_group": "Cm", "cell": {"a": 11.642, "b": 4.785, "c": 7.632, "beta": 130.75}, "sites": [["La", "2a", 0, 0, 0], ["La", "2a", 0.1136, 0, 0.6305], ["Pd", "2a", 0.3803, 0, 0.2065], ["Sn", "2a", 0.3898, 0, 0.5843], ["Sn", "2a", 0.678, 0, 0.4102], ["Sn", "2a", 0.7397, 0, 0.06]]}}, "notes_on_the_results": {"notes": ["No lower state came from starting with parallel or opposed spins."]}, "run_times": {"relaxation_and_ground_state": ["The learned potential PET-MAD, first guess at the structure, which DFT may not use (6 atoms): 11 s on 4 vCPUs (AMD EPYC).", "r²SCAN single point, 8 runs (6 atoms): from 14 s (240 k-points, light settings) to 35 s (576 k-points) on 4 vCPUs (AMD EPYC), summing to 3.2 min.", "r²SCAN single point, 4 runs (12 atoms, 120 k-points, spin-polarised, light settings): 20 to 34 s each on 16 vCPUs (AMD EPYC), summing to 98 s.", "r²SCAN relaxation (6 atoms, 256 k-points, 7 steps): 22 s on 16 vCPUs (AMD EPYC).", "r²SCAN single point with band energies (6 atoms, 288 k-points, bands at 424 k-points): 18 s on 16 vCPUs (AMD EPYC).", "r²SCAN single point with density of states (6 atoms, 144 k-points, 1,152-point k-mesh for the density of states): 17 s on 16 vCPUs (AMD EPYC).", "r²SCAN+SOC single point with density of states (6 atoms, 144 k-points, 1,152-point k-mesh for the density of states): 39 s on 16 vCPUs (AMD EPYC).", "Together these used 65 vCPU-minutes."]}}